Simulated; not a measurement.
{"formula": "NaCuZr2F11", "space_group": "P-1", "property": "Raman spectrum", "method": {"name": "harmonic modes at Γ, from force constants by displacements in r²SCAN, and Raman tensors by perturbation theory in PBEsol, with Placzek's formula for a powder's areas at 532 nm and 300 K, off resonance", "program": "The DFT code, with our own scripts for the modes, their symmetries and their areas", "known_error": "In our tests on 11 magnets with a gap, ten of them with a U, half of 62 measured Raman lines were met within 1.2%, and nine in ten within 3.8%."}, "notes": ["Strongest means of largest area. Widths aren't calculated, and a narrow line may stand taller.", "At third order the DFT code takes a magnet only in a GGA without a U, whose gap is usually far too narrow, and the response may then be several times too large. So the lines' areas, the permittivity and any longitudinal frequency are unsettled, and nothing that rests on them counts as a value.", "Only a few kinds of bond are examined in naming a mode's motion, so it may also stretch others.", "Scattering by magnons is left out.", "The remaining notes are on the crystal's structure and ground state.", "r²SCAN can choose the wrong magnetic order, or give one to a crystal that really has none."], "caution": "Some of these results are doubtful; see the notes after them.", "values": {"lines_allowed_by_symmetry": 18, "strongest_line_cm-1": null, "strongest_line_percent_of_area": null, "strongest_line_efficiency_1e-9_per_cm_per_sr": null, "total_efficiency_1e-9_per_cm_per_sr": null, "lines": [{"frequency_cm-1": 55, "symmetry": "Ag", "area_percent_of_strongest": null, "kinetic_energy_and_motion": "F 95%"}, {"frequency_cm-1": 82, "symmetry": "Ag", "area_percent_of_strongest": null, "kinetic_energy_and_motion": "F 89%"}, {"frequency_cm-1": 98, "symmetry": "Ag", "area_percent_of_strongest": null, "kinetic_energy_and_motion": "F 94%"}, {"frequency_cm-1": 132, "symmetry": "Ag", "area_percent_of_strongest": null, "kinetic_energy_and_motion": "F 79%, Zr 21%"}, {"frequency_cm-1": 149, "symmetry": "Ag", "area_percent_of_strongest": null, "kinetic_energy_and_motion": "F 96%"}, {"frequency_cm-1": 173, "symmetry": "Ag", "area_percent_of_strongest": null, "kinetic_energy_and_motion": "F 61%, Zr 39%"}, {"frequency_cm-1": 193, "symmetry": "Ag", "area_percent_of_strongest": null, "kinetic_energy_and_motion": "F 72%, Zr 28%"}, {"frequency_cm-1": 210, "symmetry": "Ag", "area_percent_of_strongest": null, "kinetic_energy_and_motion": "F 80%, Zr 20%"}, {"frequency_cm-1": 221, "symmetry": "Ag", "area_percent_of_strongest": null, "kinetic_energy_and_motion": "F 82%, Zr 18%"}, {"frequency_cm-1": 251, "symmetry": "Ag", "area_percent_of_strongest": null, "kinetic_energy_and_motion": "F 87%"}, {"frequency_cm-1": 275, "symmetry": "Ag", "area_percent_of_strongest": null, "kinetic_energy_and_motion": "F 90%"}, {"frequency_cm-1": 324, "symmetry": "Ag", "area_percent_of_strongest": null, "kinetic_energy_and_motion": "Zr 73%, F 27%"}, {"frequency_cm-1": 383, "symmetry": "Ag", "area_percent_of_strongest": null, "kinetic_energy_and_motion": "F 92%; stretches Zr–F"}, {"frequency_cm-1": 414, "symmetry": "Ag", "area_percent_of_strongest": null, "kinetic_energy_and_motion": "F 97%; stretches Zr–F"}, {"frequency_cm-1": 467, "symmetry": "Ag", "area_percent_of_strongest": null, "kinetic_energy_and_motion": "F 82%, Zr 18%; stretches Zr–F"}, {"frequency_cm-1": 504, "symmetry": "Ag", "area_percent_of_strongest": null, "kinetic_energy_and_motion": "F 95%; stretches Zr–F"}, {"frequency_cm-1": 588, "symmetry": "Ag", "area_percent_of_strongest": null, "kinetic_energy_and_motion": "F 83%, Zr 17%; stretches Zr–F"}, {"frequency_cm-1": 615, "symmetry": "Ag", "area_percent_of_strongest": null, "kinetic_energy_and_motion": "F 99%; stretches Zr–F"}], "optical_modes_by_where_symmetry_allows_them": {"Raman": "18Ag", "infrared": "24Au"}, "mean_electronic_permittivity_in_PBEsol": null}, "structure": {"cell": {"a": 5.426, "b": 5.776, "c": 7.657, "alpha": 110.5, "beta": 96.31, "gamma": 106.27}, "sites": [["Na", "1a", 0, 0, 0], ["Cu", "1g", 0, 0.5, 0.5], ["Zr", "2i", 0.4853, 0.2679, 0.7636], ["F", "1f", 0.5, 0, 0.5], ["F", "2i", 0.1997, 0.9326, 0.7226], ["F", "2i", 0.2013, 0.3802, 0.6512], ["F", "2i", 0.2542, 0.5098, 0.3481], ["F", "2i", 0.2247, 0.8011, 0.1145], ["F", "2i", 0.3612, 0.3316, 0.0294]], "relaxed_in": "r²SCAN", "starting_structure": "a calculated one from the Materials Project"}, "ground_state": {"method": "r²SCAN", "program": "dft", "energy_above_hull_meV_per_atom": 13, "magnetic_order": "ferromagnetic", "kind_of_order_is_decided_in_this_method": false}, "notes_on_the_results": {"notes": ["By the unsettled areas, the line of largest area, at 467 cm⁻¹ and of symmetry Ag, has an efficiency of 3507 × 10⁻⁹ per cm and steradian, and 36% of the area of all the lines. Together, they have 9672 × 10⁻⁹ per cm and steradian.", "In the vibration at 467 cm⁻¹, with the largest move of an atom taken as 0.1 Å, the first-order changes of length include +0.03 to +0.04 Å for Cu–F (1.90 to 1.93 Å long), −0.05 to +0.12 Å for Zr–F (1.95 to 2.16 Å long, and changing most at 2.01) and −0.03 to +0.01 Å for Na–F (2.20 to 2.45 Å long, and changing most at 2.45).", "For the three strongest lines by the unsettled areas, the sites with at least 15% of the kinetic energy are: F2 (61%) and Zr (18%) in the Ag line at 467 cm⁻¹; F2 (59%) and Zr (18%) in the Ag line at 221 cm⁻¹; F4 (28%), F2 (28%) and Zr (20%) in the Ag line at 210 cm⁻¹. An element's sites are numbered in the structure's order.", "With a least direct gap of only 0.66 eV in PBEsol, the Raman strengths are rough, and in our test a gap of 1.2 eV gave ZnO the wrong strongest line. They grow fast as a gap narrows, so any error in the gap shows in them, and a laser of 2.33 eV that is near the real gap, or above it, gives other strengths, by resonance.", "A separate calculation of its harmonic spectrum, by frozen waves, found no imaginary mode at its own wavevectors.", "The remaining notes are on the crystal's structure and ground state.", "The magnetic order is undecided, since the lowest states are too close to rank with confidence.", "Without a U, the gap in r²SCAN of a compound with moments on an open d shell can be several times too narrow."]}, "run_times": {"this_property": ["r²SCAN finite-difference Γ-point phonons with their ground state (15 atoms, 75 k-points, spin-polarised): 5.1 min on 16 vCPUs (AMD EPYC).", "PBEsol single point (15 atoms, 60 k-points, spin-polarised): 17 s on 4 vCPUs (Intel Xeon).", "PBEsol single point (15 atoms, 210 k-points, spin-polarised): 14 s on 16 vCPUs (Intel Xeon).", "PBEsol DFPT Raman tensors and χ⁽²⁾ with their ground state (15 atoms, 60 k-points, 96-point k-mesh for the field's response in a reduced basis, spin-polarised): 17 min on 16 vCPUs (Intel Xeon).", "PBEsol single point with band energies, 2 runs (15 atoms, 210 k-points, spin-polarised): 19 s (bands at 45 k-points) and 28 s (bands at 307 k-points) on 16 vCPUs (Intel Xeon).", "Together these used 6.1 vCPU-hours."]}}